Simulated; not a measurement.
{"formula": "KRuP", "space_group": "P4/nmm", "property": "Bader charges", "method": {"name": "r²SCAN+rVV10, with Bader's analysis of the density", "program": "our DFT code", "known_error": "In our tests on over 100 crystals, our DFT code's and VASP's mean charges of an element differed by 0.01 e in the median, and by about 0.3 e at most, in perchlorates, where our DFT code's match a calculation with all the electrons."}, "notes": ["A Bader charge is not an oxidation state: in a salt it's usually smaller, and in an alloy it also counts how the atoms share the space.", "Our own script averages the atoms' charges, and gives any maximum of the density on a bond between two like atoms of a non-metal or metalloid to those atoms.", "Electrons between the atoms, as in an electride, count as an atom's unless the density has a maximum there."], "values": {"mean_charges_e": {"K": 0.71, "Ru": -0.06, "P": -0.65}, "mean_basin_volumes_Å3": {"K": 29.3, "Ru": 17.3, "P": 34.6}}, "structure": {"origin_choice": 2, "cell": {"a": 4.017, "c": 10.07}, "sites": [["K", "2c", 0.25, 0.25, 0.2844], ["Ru", "2a", 0.75, 0.25, 0], ["P", "2c", 0.25, 0.25, 0.8865]], "relaxed_in": "r²SCAN+rVV10", "starting_structure": "a calculated one, made by putting other elements into a structure from the Materials Project or the Crystallography Open Database and relaxing it with the learned potential PET-OMat"}, "ground_state": {"method": "r²SCAN+rVV10", "program": "our DFT code", "energy_above_hull_meV_per_atom": 0, "magnetic_order": "none"}, "run_times": {"this_property": ["Our DFT code, r²SCAN+rVV10 single point with Bader charges (6 atoms, 576 k-points): 21 s on 4 vCPUs (Intel Xeon 6975P-C)."]}}